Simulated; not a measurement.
{"formula": "K2Fe4Cm2O11", "space_group": "Cmmm", "property": "Bader charges", "method": {"name": "r²SCAN+U (U = 2.5 eV on Fe), with Bader's analysis of the density", "program": "our DFT code", "known_error": "In our tests on over 100 crystals, our DFT code's and VASP's mean charges of an element differed by 0.01 e in the median, and by about 0.3 e at most, in perchlorates, where our DFT code's match a calculation with all the electrons."}, "notes": ["Sites are numbered by element in the order of the structure's list, and are given only where an element's atoms differ by 0.05 e or more.", "A Bader charge is not an oxidation state: in a salt it's usually smaller, and in an alloy it also counts how the atoms share the space.", "Our own script averages the atoms' charges, and gives any maximum of the density on a bond between two like atoms of a non-metal or metalloid to those atoms.", "Electrons between the atoms, as in an electride, count as an atom's unless the density has a maximum there.", "The values leave out spin–orbit coupling.", "The remaining notes are on the crystal's structure and ground state.", "Nearly all the compounds of Cm from which the hull is built are copies of like elements' compounds, so a missing competing phase is likelier than usual.", "r²SCAN+U can choose the wrong magnetic order, or give one to a crystal that really has none."], "caution": "The crystal's structure or ground state is in some doubt; see the notes after the results.", "structure": {"cell": {"a": 7.832, "b": 15.354, "c": 3.833}, "sites": [["K", "4e", 0.25, 0.25, 0], ["Fe", "4j", 0, 0.1294, 0.5], ["Fe", "4j", 0, 0.3714, 0.5], ["Cm", "4g", 0.2674, 0, 0], ["O", "2c", 0.5, 0, 0.5], ["O", "4i", 0, 0.0927, 0], ["O", "4i", 0, 0.3867, 0], ["O", "4j", 0, 0.2503, 0.5], ["O", "8q", 0.2366, 0.1017, 0.5]], "relaxed_in": "r²SCAN+U (U = 2.5 eV on Fe)", "starting_structure": "a guess, made by putting other elements into another crystal's structure, with its cell estimated from like compounds, by learned potentials and a fit to DFT's volumes"}, "values": {"mean_charges_e": {"K": 0.83, "Fe": 1.89, "Cm": 2.19, "O": -1.24}, "charges_of_unlike_sites_e": {"Fe1": 1.85, "Fe2": 1.93}, "mean_basin_volumes_Å3": {"K": 16.1, "Fe": 7.8, "Cm": 15.7, "O": 12.3}}, "ground_state": {"method": "r²SCAN+U", "program": "our DFT code", "energy_above_hull_meV_per_atom": 29, "magnetic_order": "antiferromagnetic", "kind_of_order_is_decided_in_this_method": false}, "notes_on_the_results": {"notes": ["The remaining notes are on the crystal's structure and ground state.", "The magnetic order is undecided, since the lowest states are too close to rank with confidence.", "The crystal comes out as a metal with its U, which suits insulators: a U favours moments, and an order of charges or orbitals that would open a gap can be missed."]}, "run_times": {"this_property": ["Our DFT code, r²SCAN+U single point with Bader charges (38 atoms, 200 k-points, spin-polarised): 1.9 min on 16 vCPUs (Intel Xeon)."]}}